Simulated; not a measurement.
{"series": "Capture at the levels of N_O–H_i in α-Al₂O₃", "what_changes": "the charge", "about": "These values are gathered from the members' own records, and the series may have further members that aren't given here. A pair of members is compared in the methods that have both. The methods disagree on it if two put it in opposite orders, each by more than any stated margin, and it's otherwise too close to tell if one is within that margin. Signs are counted likewise. A percentage is null where the mean size is within the margin. Agreement between methods doesn't show that they're right.", "quantities": [{"quantity": "the level above the valence band, in eV", "methods_and_checks": ["DFT, in supercells of 120 to 224 sites, with the screened hybrid HSE06, r²SCAN with 1/ε∞ of exact exchange (DD-r²SCAN), the middle-range hybrid HISS and plain r²SCAN. Each has its own band edges and its own curves, along the line between the two charges' minima. A small v is a vacancy. HSE06's levels passed their lab check, missing 55 measured ones, mostly in Si, Ge and GaN, by 0.13 eV on average (10% of the gap), while HISS's and r²SCAN's failed it. HSE06's differences within a host missed by 0.14 eV, nearly their own mean size, its only three in oxides were about 0.4 eV too shallow, and no gate oxide or silicon nitride was checked."], "members": [{"member": "(+2/+1)", "note": "Its own record has further notes. It's outside the gap in r²SCAN.", "HSE06": 0.83, "r²SCAN": -0.3}, {"member": "(+1/0)", "HSE06": 0.99, "r²SCAN": 0.37}, {"member": "(-1/-2)", "note": "-1 is never the stable charge. Its own record has further notes."}]}, {"quantity": "the mean of the two charges' relaxation energies, in eV"}, {"quantity": "the classical barrier to capturing an electron, in eV, where the level is in the gap and the curves give one under 2.5", "methods_and_checks": ["DFT, in supercells of 120 to 224 sites, with the screened hybrid HSE06, r²SCAN with 1/ε∞ of exact exchange (DD-r²SCAN), the middle-range hybrid HISS and plain r²SCAN. Each has its own band edges and its own curves, along the line between the two charges' minima. A small v is a vacancy. These missed their lab check: half of 16 in HSE06 were 0.12 to 2.3 eV where the measured activation energy is under 0.09, so a high one doesn't show that the real capture is slow."], "members": [{"member": "(+2/+1)", "note": "Its own record has further notes. HSE06's rests on an extended curve."}, {"member": "(+1/0)", "note": "HSE06's is over 2.5."}, {"member": "(-1/-2)", "note": "-1 is never the stable charge. Its own record has further notes."}]}, {"quantity": "the classical barrier to capturing a hole, in eV, where the level is in the gap and the curves give one under 2.5", "methods_and_checks": ["DFT, in supercells of 120 to 224 sites, with the screened hybrid HSE06, r²SCAN with 1/ε∞ of exact exchange (DD-r²SCAN), the middle-range hybrid HISS and plain r²SCAN. Each has its own band edges and its own curves, along the line between the two charges' minima. A small v is a vacancy. These missed their lab check: half of 16 in HSE06 were 0.12 to 2.3 eV where the measured activation energy is under 0.09, so a high one doesn't show that the real capture is slow."], "members": [{"member": "(+2/+1)", "note": "Its own record has further notes."}, {"member": "(+1/0)", "note": "r²SCAN's rests on an extended curve."}, {"member": "(-1/-2)", "note": "-1 is never the stable charge. Its own record has further notes. HSE06's, DD-r²SCAN's and HISS's rest on an extended curve."}]}]}